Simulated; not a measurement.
{"property": "charge levels of a point defect", "host": "tetragonal SrTiO₃", "formula": "SrTiO3", "space_group": "I4/mcm", "defect": "a vacancy of Ti", "symbol": "v_Ti", "method": "The defects' values and the gaps are calculated by DFT, and not measured. The main ones are the hybrid HSE06's, with r²SCAN's beside them where those were obtained. The program is the DFT code (and for some runs version 0.2.0), a plane-wave PAW code, at 420 eV, with one mean-value k-point in each supercell. In every functional the cell is held at r²SCAN's lattice, and the host's sites and the distances between them are r²SCAN's. At each charge r²SCAN relaxed many starts in the small cell (sites, bonds made or broken, spins and random moves), and the best of those in the main cell. HSE06 then relaxed the best few at the charges that might be stable, with further starts where a carrier might settle on one atom. Charged cells have Kumagai and Oba's correction (Phys. Rev. B 89, 195205), by our own code, with the static permittivity. Band edges are the perfect crystal's in the same functional, a hybrid's from a coarse mesh plus r²SCAN's change to a fine one, and they aren't shifted to the measured gap. As a check of the size, r²SCAN's lowest structures were relaxed again in the large cell. There is no spin–orbit coupling, dispersion term or vibrational energy. Each run's spin is collinear and fixed. Open shells with no net spin were tried only on dangling bonds in a covalent crystal, or where some moments had turned over by themselves. Holes on separate anions were mostly tried only with parallel spins, so their net spin is undecided.", "known_error": "Against 60 measured levels of pairs, most of them in Si and none a deep one in an oxide, this method's HSE06 missed by 0.09 eV on average and by at most 0.42, so close levels or spins may be in the wrong order, and 14 of the 60 came out metastable or at or beyond a band's edge. Against 18 measured binding energies HSE06 missed by 0.21 eV on average and by at most 0.74, nearly always binding too strongly. Other functionals' values weren't checked against measurements. Levels in wide-gap oxides and nitrides are probably less sure, since they move with the share of exact exchange. The large cell moved about 95% of r²SCAN's levels and bindings by 0.09 eV or less, though it tends to move a layered host's further. Searching 61 defects again, with three times the random moves, found a lower state in HSE06 for 5 of them, by 0.2 to 0.5 eV, and at 7 of 183 stable charges.", "definitions": "Each charge has the lowest sites, shape and spin that were found for it, so a level may join states on unlike sites. Levels are thermodynamic. Stable charges, structures and unlabelled values are HSE06's. A level at or just beyond an edge is of a localised state, and may lie inside the real gap, above all where HSE06's is too narrow. Another functional's values are for the same charges, from its own valence band, and may lie outside its own gap. They're left out where no such state was obtained in it, or its lowest isn't counted. A state isn't counted if a carrier has over 30% of its weight spread on the far half of the atoms, so shallow, hydrogen-like levels are missing, and such a donor or acceptor shows as charged across the gap. Nor is one in which the host breaks down at an extreme charge, by joining its anions with more holes than the parts bring or by further atoms leaving their sites, though most that have a milder charge's shape do count, as do most pairs with v_O at +2. Such states weren't searched in full. A state's energy is its cell's less the perfect cell's, with its electrons exchanged at the valence band's top and no reservoir for its atoms. Its nearest atoms are in Å from its middle. An atom's moment is the spin in its share of the cell, which can be a neighbour's dangling bond's. A small v is a vacancy.", "notes_with_values_in_HSE06_unless_they_name_another_method": ["Some of these results are doubtful; see the notes after them."], "band_gap_eV": {"HSE06": 3.39, "r2SCAN": 2.31}, "stable_charges_in_HSE06": [0, -4], "charge_transition_levels": [{"transition": "(0/-4)", "above_valence_band_eV": {"HSE06": 1.24, "r2SCAN": 0.47, "r2SCAN_in_the_large_cell": 0.46}, "below_conduction_band_in_HSE06_eV": 2.15}], "levels_of_metastable_charges_between": [{"transition": "(0/-1)", "above_valence_band_eV": {"HSE06": 1.36, "r2SCAN": 0.61, "r2SCAN_in_the_large_cell": 0.58}, "below_conduction_band_in_HSE06_eV": 2.02}, {"transition": "(-1/-2)", "above_valence_band_eV": {"HSE06": 1.36, "r2SCAN": 0.69, "r2SCAN_in_the_large_cell": 0.72}, "below_conduction_band_in_HSE06_eV": 2.03}, {"transition": "(-2/-3)", "above_valence_band_eV": {"HSE06": 1.59, "r2SCAN": 0.67}, "below_conduction_band_in_HSE06_eV": 1.8}, {"transition": "(-3/-4)", "above_valence_band_eV": {"HSE06": 0.63, "r2SCAN": -0.08}, "below_conduction_band_in_HSE06_eV": 2.75}], "states": [{"method": "HSE06", "charge": 0, "stable_for_fermi_levels_eV": [0.0, 1.24], "net_spin_μB": 0, "structure": "One O lies between the sites, with 2 O at 1.42 Å and 1 Sr at 2.49 Å. A 6-fold site of Ti is empty, 1.08 Å from the O. A 6-fold site of O is empty, 1.74 Å from the O. The two empty sites are 1.96 Å apart.", "energy_eV": {"HSE06": 2512.564}, "of_which_Kumagai_Oba_correction_eV": 0, "nearest_atoms": ["O -0.14 -0.54 0.44", "O -0.43 -1.84 -0.07", "O 0.69 -0.66 1.59", "Ti -2.12 2.42 -0.21", "O 0.62 -0.37 -2.35", "O 2.10 1.19 -0.20", "O 2.38 -1.88 -0.32", "O -0.42 3.43 -0.25", "Sr -2.18 -0.49 1.88", "O -1.82 2.15 -2.16", "O -1.90 2.21 1.64", "O -3.25 0.91 -0.27", "Sr 0.78 2.25 -2.19", "Sr 0.74 2.30 1.79", "Sr -2.05 -0.50 -2.19", "Sr 0.73 -3.27 1.78", "Sr 0.75 -3.06 -2.03", "Sr 3.31 -0.47 1.62", "Sr 3.30 -0.41 -2.07", "Ti -2.12 -3.26 -0.13", "O -3.28 -1.81 -0.24", "Ti 0.65 -0.48 3.82", "O -2.01 -3.22 1.75", "O -0.56 0.92 3.61", "O -0.68 -1.81 3.75"], "next_state_found": {"method": "HSE06", "higher_by_eV": {"HSE06": 0.35}, "net_spin_μB": 2, "structure": "A 6-fold site of Ti is empty. Of the host's other atoms, these have drawn together: O–O from 2.77 to 1.19 Å. Of the host's other atoms, these have drawn apart: Ti–O from 1.96 to 2.96 Å and Ti–O from 1.96 to 2.73 Å. Its largest moments, in μB, are 0.96 on O and 0.88 on O."}}, {"method": "HSE06", "charge": -1, "stable_for_fermi_levels_eV": null, "net_spin_μB": 1, "structure": "One O lies between the sites, with 1 O at 1.30 Å and 2 Sr at 2.49 to 2.50 Å. A 6-fold site of O is empty, 1.22 Å from the O. A 6-fold site of Ti is empty, 1.51 Å from the O. The two empty sites are 1.96 Å apart. Its largest moments, in μB, are 0.51 on O and 0.43 on O.", "energy_eV": {"HSE06": 2513.926}, "of_which_Kumagai_Oba_correction_eV": 0.159}, {"method": "HSE06", "charge": -2, "stable_for_fermi_levels_eV": null, "net_spin_μB": 0, "structure": "One O lies between the sites, with 1 O at 1.45 Å, 1 Ti at 1.95 Å and 2 Sr at 2.38 to 2.41 Å. A 6-fold site of O is empty, 1.47 Å from the O. A 6-fold site of Ti is empty, 2.90 Å from the O. The two empty sites are 1.96 Å apart.", "energy_eV": {"HSE06": 2515.285}, "of_which_Kumagai_Oba_correction_eV": 0.346}, {"method": "HSE06", "charge": -3, "stable_for_fermi_levels_eV": null, "net_spin_μB": 1, "structure": "A 6-fold site of Ti is empty. Its largest moments, in μB, are 0.72 on O and 0.27 on O.", "energy_eV": {"HSE06": 2516.876}, "of_which_Kumagai_Oba_correction_eV": 0.564}, {"method": "HSE06", "charge": -4, "stable_for_fermi_levels_eV": [1.24, 3.39], "net_spin_μB": 0, "structure": "A 6-fold site of Ti is empty.", "energy_eV": {"HSE06": 2517.511}, "of_which_Kumagai_Oba_correction_eV": 0.782, "nearest_atoms": ["O 0.05 0.00 -2.12", "O -1.60 -1.40 0.02", "O 1.38 -1.62 0.07", "O -0.04 0.01 2.13", "O -1.37 1.64 -0.06", "O 1.61 1.40 0.00", "Sr -2.61 0.01 -1.85", "Sr -0.01 -2.61 -1.85", "Sr 2.61 -0.01 1.86", "Sr 0.01 2.61 1.86", "Sr 0.03 2.62 -1.87", "Sr -0.03 -2.62 1.88", "Sr 2.63 -0.02 -1.87", "Sr -2.63 0.02 1.88"]}], "search": {"charges_tried": [-6, -5, -4, -3, -2, -1, 0, 1, 2], "r2SCAN_relaxations_in_the_small_cell": 596, "r2SCAN_relaxations_in_the_main_cell": 49, "HSE06_relaxations": 45}, "host_crystal": {"lattice": "relaxed in r²SCAN", "primitive_cell_Å": ["-5.5180 0.0000 0.0000", "0.0000 -5.5180 0.0000", "2.7590 2.7590 3.9136"], "atoms_Å": ["Sr 0.0000 -2.7590 1.9568", "Sr -2.7590 0.0000 1.9568", "Ti 0.0000 0.0000 0.0000", "Ti -2.7590 -2.7590 0.0000", "O 0.0001 -0.0001 1.9568", "O -2.7591 -2.7589 1.9568", "O -1.4723 1.2867 3.9136", "O -1.2866 -4.0456 0.0000", "O -4.0456 -4.2313 0.0000", "O -1.4724 -1.2866 0.0000"], "static_permittivity_in_r2SCAN_xx_yy_zz": ["taken as 300, since a polar vibration is very soft", "taken as 300, since a polar vibration is very soft", "taken as 300, since a polar vibration is very soft"], "supercells": {"small": {"atoms": 70, "nearest_image_Å": 9.6}, "main": {"atoms": 130, "nearest_image_Å": 12.3, "matrix": [[-2, 1, 0], [-1, -1, 1], [2, 1, 3]], "k_point": [0.23, -0.23, -0.292]}, "large": {"atoms": 270, "nearest_image_Å": 16.6}}}, "notes_on_the_results": {"notes_with_values_in_HSE06_unless_they_name_another_method": ["This host has a very soft polar vibration, so its defects' energies depend more than most on the cell and the lattice.", "v_Ti(0) has more of the host's atoms off their sites than at -4, so its further carriers may be held by the rearranged host as much as by the defect.", "In HSE06, for Fermi levels from 0.99 to 1.16 eV, the atoms of v_Ti are lowest at the charge +1, by up to 0.17 eV, with an atom on or near another's site. That is taken as another defect and isn't counted, so the charges that are given as stable there are only metastable. There: One O lies 0.87 Å from a 6-fold site of Ti, with 2 O at 1.32 Å and 1 Sr at 2.74 Å. A 6-fold site of O is empty, 1.59 Å from the O. Its largest moments, in μB, are 0.40 on O, 0.28 on O and 0.27 on O.", "v_Ti(+1) has a state in which atoms of the host have joined or left their sites to take the further holes, which isn't counted. It would lie under the less positive charges for a Fermi level below 0.94 eV.", "v_Ti(+2) has a state in which atoms of the host have joined or left their sites to take the further holes, which isn't counted. It would lie under the less positive charges for a Fermi level below 1.08 eV.", "In HSE06 the host traps a hole by itself, 0.29 eV from the band's edge, so a further one that a defect holds no more than 0.05 eV deeper isn't counted."]}, "run_times": ["search of many r²SCAN relaxations, four at a time, in the small cell, 9 runs (69 atoms): 591 to 1,947 s each on 16 vCPUs (AMD EPYC).", "r²SCAN relaxation, in the main cell, 50 runs: 41 to 316 s each on 8 vCPUs (AMD EPYC).", "HSE06 band edges, in the primitive cell (10 atoms): 23 s on 32 vCPUs (AMD EPYC).", "r²SCAN band edges, in the primitive cell, 2 runs (10 atoms): 7 to 30 s each on 32 vCPUs (AMD EPYC).", "HSE06 relaxation, in the main cell, 46 runs: 6 to 38 s each on one H100.", "r²SCAN relaxation, in the large cell, 5 runs: 4 to 17 s each on one H100."]}